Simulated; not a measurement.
{"formula": "CaZnGe2O6", "space_group": "C2/c", "property": "point defect", "of": {"defect": "La on Ca's site"}, "method": {"name": "DD-RSH-CAM supercell at one k-point, with the atoms held where r²SCAN left them after a search in PBEsol, and corrected for its size", "program": "VASP 6.6.1, with our DFT code for the band gap and the permittivities, and pydefect 0.10.1 for the correction", "known_error": "Seventeen donors' levels were 0.19 eV from measured ones on average, but the six deeper than 0.1 eV were 0.4 off and the worst 1.7."}, "notes": ["Charges from +1 to −1 were calculated, in a supercell of 80 atoms whose images lie 10.2 Å apart. There, at one mean-value k-point, away from Γ, VASP relaxed eleven defect structures with PBEsol, and then, with r²SCAN, the best at each charge that the defect held. A relaxation stops, often at its first step in the second functional, once it is predicted to gain under 4 meV more in the first or 8 meV in the second, and that gain is counted. One that runs out of steps may have up to 50 meV left. The size correction (after Kumagai and Oba) uses a static permittivity of 9.9 to 10.4 by axis.", "This La has its usual valence at a charge of +1, so at −1 the last electrons may be trapped on the host's atoms beside it. Only the nearest neighbours are listed, so longer bonds may be left out.", "In our tests on nine oxides of Zn, Cd or main-group metals, DD-RSH-CAM's gap was always wider than the measured one, by 0.7 eV on average. So this gap may be too wide, and levels may lie nearer one edge or both than is given.", "The remaining notes are on the crystal's structure and ground state.", "The gap in r²SCAN is typically 20 to 30% too narrow, by our tests."], "caution": "Some of these results are doubtful; see the notes after them.", "values": {"host_band_gap_eV": 6.35, "stable_charges": null, "transition_levels": [{"charges": "+1/-1", "above_valence_band_eV": null, "below_conduction_band_eV": null}]}, "structure": {"cell": {"a": 10.173, "b": 8.958, "c": 5.434, "beta": 105.26}, "sites": [["Ca", "4e", 0, 0.1956, 0.25], ["Zn", "4e", 0, 0.5916, 0.25], ["Ge", "8f", 0.2157, 0.0986, 0.7732], ["O", "8f", 0.1085, 0.4076, 0.1343], ["O", "8f", 0.1372, 0.2631, 0.6564], ["O", "8f", 0.1413, 0.0294, 0.0153]], "relaxed_in": "r²SCAN", "starting_structure": "a measured one from the Crystallography Open Database"}, "ground_state": {"method": "r²SCAN", "program": "our DFT code", "energy_above_hull_meV_per_atom": 10, "magnetic_order": "none"}, "notes_on_the_results": {"notes": ["VASP then ran DD-RSH-CAM on two of the defect's structures and on the perfect cell, with the atoms held. Those are the states that were stable in r²SCAN or might become so, with any other spin that lay lowest in PBEsol but that neither of the two could hold, and the hybrid hasn't tested any other charge. The valence-band top is the perfect cell's highest level, moved by r²SCAN's step from its k-point to the true top, and the gap of 6.3 eV is DD-RSH-CAM's by our DFT code. DD-RSH-CAM's share of exact exchange falls from 100% at short range to 29% at long range, which is the inverse of the crystal's electronic permittivity, and is half way between at 0.3 Å.", "The study in r²SCAN has these doubts. At a charge of −1, but for the move of the conduction-band bottom to HSE06's, electrons are bound hardly more deeply than in the perfect crystal, if at all, and may lie on the host. So that charge isn't counted. Whether a charge more negative than 0 is stable isn't known, since that turns on an energy that this method can't give. The hybrid ran only on its structures, so a level beside a charge of −1 isn't settled here either.", "As the Fermi level rises through the gap, the defect's charge seems to go from +1 to −1. (+1/−1) isn't settled: at a charge of 0, the search for a trapped electron found only one that has at most a quarter of its orbital on any one atom, and whose depth this method can't give. Whatever that state's energy, the charges +1 and −1 cross 5.98 eV above the valence-band top and 0.36 eV below the conduction-band bottom, so the donor level is at least that deep. The charge of −1 may not be stable at all, since the state at a charge of 0 may lie lower.", "Counting from the valence-band top, the study from r²SCAN's energies, in HSE06's gap of 4.5 eV, has (+1/−1) unsettled at 4.27 eV. Not all of that study's levels are settled.", "At a charge of +1, it has 8 O at 2.40 to 2.64 Å, where Ca had 8 O at 2.36 to 2.67 Å. At a charge of −1, it has 8 O at 2.41 to 2.71 Å, where Ca had 8 O at 2.36 to 2.67 Å, and one O atom has moved 1.2 Å away from the defect's site.", "At a charge of −1, DD-RSH-CAM leaves a force of 1.1 eV/Å, net of any in the perfect cell, on an atom, so that state might gain up to some tenths of an eV by relaxing.", "Where La has a partly filled d or f shell, its levels are less sure, since its structures and spins come from semilocal functionals, and a hybrid too can misplace such a shell. At a charge of −1 the extra electrons spread widely from each of the search's usual starting structures that settled in PBEsol, whose conduction band lies too low. So four distorted starting structures were relaxed again at a k-point where that band lies 0.84 eV higher. The lowest structure that kept those electrons localised was relaxed in r²SCAN at the usual k-point, and kept them there too."]}, "run_times": {"this_property": ["Our DFT code, r²SCAN DFPT permittivity and Born charges with their ground state (20 atoms, 45 k-points, further k-points of its own for the field's response): 22 s on 16 vCPUs (AMD EPYC).", "Our DFT code, RPA@r²SCAN dielectric matrix at one q-point with its ground state (20 atoms, 2 k-points, 996 empty bands, 150 eV screening cutoff): 33 s on 16 vCPUs (Intel Xeon).", "Our DFT code, DD-RSH-CAM single point (20 atoms, 30 k-points): 37 s on 16 vCPUs (AMD EPYC).", "Our DFT code, DD-RSH-CAM's screened stand-in single point with band energies (20 atoms, 30 k-points, bands at 1 k-point): 95 s on 16 vCPUs (Intel Xeon).", "Our DFT code, r²SCAN single point (20 atoms, 45 k-points): 20 s on 4 vCPUs (Intel Xeon Platinum 8488C).", "Our DFT code, HSE06 single point with band energies (20 atoms, 30 k-points, bands at 1 k-point): 74 s on 16 vCPUs (Intel Xeon).", "Our DFT code, r²SCAN single point with band energies (20 atoms, 90 k-points, bands at 4 k-points): 11 s on 4 vCPUs (AMD EPYC).", "Our DFT code, r²SCAN DFPT Γ-point phonons, permittivity and Born charges with their ground state (20 atoms, 45 k-points, further k-points of its own for the field's response): 44 s on 16 vCPUs (AMD EPYC).", "pydefect, finite-size charge corrections, 20 runs: 1 to 3 s each on 4 vCPUs, summing to 45 s.", "Its runs, timed or not, include those on the perfect crystal, and the semilocal search for the defect's structures."]}}